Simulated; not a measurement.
{"formula": "FeNb4S8", "space_group": "P6_3/mmc", "property": "surface energy and work function", "of": {"face": "(0 0 0 1)", "terminations": ["Fe, with 4 S at 1.47 Å beneath it as cut", "4 S, with 4 Nb at 1.56 Å beneath it as cut"]}, "method": {"name": "r²SCAN on a slab", "program": "dft", "known_error": "In our r²SCAN tests on four faces of Fe and Ni, work functions were 0.25 to 1.0 eV too low, and Fe's mean surface energy matched measurement; other magnets' are untested."}, "notes": ["The slab was started in the crystal's magnetic order, and no other was tried at the face.", "The surface stress is rough: in our test on one face of a metal, it went from 0.8 to 1.9 N/m with the mesh and the thickness.", "The moments are sizes, for each element's outermost atoms, however deep those lie. Each is within a sphere whose radius is about 0.4 of its atom's shortest bond, so a change in that bond at the face changes the value by that alone.", "The cut breaks 7.7 Fe–S (2.44 to 2.45 Å) and 2.6 Fe–Nb (3.03 Å) bonds per nm², for the two new faces together.", "The slab's two sides differ, so its energy and stress are their means, and any pair of numbers is in the order of the terminations.", "The slab is bare and stoichiometric. A learned potential (PET-OMat) chose its cut and starting positions, from which r²SCAN relaxed it, with its middle held. A reconstruction may have been missed, and no other thickness was tried.", "The remaining notes are on the crystal's structure and ground state.", "Without a U, r²SCAN can turn an insulating sulfide or selenide with moments into a metal, as r²SCAN did GaV₄S₈ in our tests, though most such metals had no gap in HSE06 either.", "r²SCAN can give a metal moments that are too large, or that the real one lacks, and can choose the wrong order."], "caution": "The crystal's structure or ground state is in some doubt; see the notes after the results.", "values": {"mean_surface_energy_J_per_m2": 0.52, "work_function_eV": [3.64, 6.15], "mean_tensile_surface_stress_averaged_over_directions_N_per_m": -0.1, "outer_atoms_move_out_from_slab_middle_A": [{"Fe": -0.34}, {"S": -0.01}], "moment_within_spheres_of_topmost_atoms_μB": [{"Fe": 2.94}, {"Fe": 3.49}], "their_moment_within_spheres_in_the_crystal_μB": [{"Fe": 3.5}, {"Fe": 3.5}]}, "structure": {"cell": {"a": 6.707, "c": 12.121}, "sites": [["Fe", "2a", 0, 0, 0], ["Nb", "2b", 0, 0, 0.25], ["Nb", "6h", 0.4946, 0.9892, 0.25], ["S", "4f", "1/3", "2/3", 0.1196], ["S", "12k", 0.1676, 0.3352, 0.6221]], "relaxed_in": "r²SCAN", "starting_structure": "a calculated one from the Materials Project", "slab": {"atoms": 52, "thickness_A": 12.1, "surface_cell": {"a": 6.7, "b": 11.62, "gamma": 90.0}}}, "ground_state": {"method": "r²SCAN", "program": "dft", "energy_above_hull_meV_per_atom": 0, "magnetic_order": "antiferromagnetic"}, "notes_on_the_results": {"notes": ["Another cut of this face gives 0.49 J/m².", "The remaining notes are on the crystal's structure and ground state.", "Learned potentials relaxed some other structures of this formula and put them higher, and DFT didn't calculate them, so one may still be lower."]}, "run_times": {"this_property": ["The learned potential PET-OMat, first guess at the structure, which DFT may not use (52 atoms): 11 s on 4 vCPUs (AMD EPYC).", "The learned potential PET-OMat, screening and relaxations of candidate slabs, 5 runs: from 10 s (at most 96 atoms) to 7.4 min (at most 156 atoms, 6 faces) on 16 vCPUs (AMD EPYC), summing to 13 min.", "r²SCAN relaxation in a fixed cell, 5 runs (spin-polarised, cell with vacuum): from 3.7 min (52 atoms, 18 k-points, 9 steps) to 43 min (104 atoms, 9 k-points, 15 steps) on 16 vCPUs (AMD EPYC), summing to 78 min.", "r²SCAN single point, 8 runs (spin-polarised): from 2.5 min (52 atoms, 45 k-points, cell with vacuum) to 24 min (104 atoms, 20 k-points, cell with vacuum) on 16 vCPUs (AMD EPYC), summing to 59 min.", "Together these used 40 vCPU-hours.", "These runs were for 5 cuts of its faces together."]}}